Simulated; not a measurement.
{"formula": "ZnAs", "space_group": "Pbca", "property": "spin–orbit splittings at the band edges", "method": {"name": "r²SCAN with spin–orbit coupling", "program": "dft", "known_error": "In our tests on 11 semiconductors with no atom heavier than tellurium, r²SCAN's split-off energies were typically 5% under the measured ones (in Carrier and Wei, arXiv:cond-mat/0403409), while its gaps are usually too narrow, and its spin splittings have had only one test against measurement (Sakano et al., arXiv:1205.3005)."}, "notes": ["The bands, and so the gap, were made self-consistent with spin–orbit coupling, with no atom moved.", "The crystal has an inversion, which with time reversal keeps every level twofold, so no band's spins are split.", "Coordinates of k are in the reciprocal axes of the conventional cell."], "values": {"r²SCAN_gap_without_the_coupling_eV": 0.62, "r²SCAN_gap_with_the_coupling_eV": 0.61, "valence_top_at": "near k = (0.44, 0, 0)", "conduction_bottom_at": "near k = (0.28, 0.24, 0.13)", "valence_spin_splitting_meV": 0, "valence_spin_splitting_coefficient_α_eV_Å": 0, "conduction_spin_splitting_meV": 0, "conduction_spin_splitting_coefficient_α_eV_Å": 0}, "measured": ["Measured: band gap 0.9 eV (diffuse reflectance)."], "structure": {"cell": {"a": 5.676, "b": 7.24, "c": 7.563}, "sites": [["Zn", "8c", 0.0361, 0.1149, 0.1333], ["As", "8c", 0.1367, 0.5738, 0.8991]], "relaxed_in": "r²SCAN", "starting_structure": "a measured one from the Crystallography Open Database"}, "ground_state": {"method": "r²SCAN", "program": "dft", "energy_above_hull_meV_per_atom": 23, "magnetic_order": "none"}, "notes_on_the_results": {"notes": ["Without the coupling, neither edge is a threefold level that lies clear of the other bands, so no split-off energy is given.", "The remaining notes are on the crystal's structure and ground state.", "At its size, the gap in r²SCAN is typically 20 to 40% too narrow, by our tests, and can be under half the real one."]}, "run_times": {"this_property": ["r²SCAN+SOC single point with band energies (16 atoms, 48 k-points, with a search for the band edges over many further k-points): 24 s on 16 vCPUs (AMD EPYC)."]}}